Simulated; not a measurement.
{"formula": "Cr3Rh4", "space_group": "C2/m", "property": "magnetic ordering temperature, exchange couplings and magnons", "method": {"name": "r²SCAN linear response, with a classical Monte Carlo", "program": "The DFT code and UppASD 6.0.2"}, "notes": ["These values belong to the calculated collinear order, which may well not be the real one, and another order would have others.", "The spins are turned slightly, with all the electrons free to relax, and the energy is mapped on E = −Σ J e·e over pairs of unit vectors, so a positive J favours parallel spins.", "The Curie–Weiss temperature is much rougher than an ordering temperature, and can have the wrong sign where couplings compete.", "A coupling's neighbours are the number of such pairs that an atom of its first site has, on average.", "An element's sites are numbered as they come in the structure.", "The remaining notes are on the crystal's structure and ground state.", "r²SCAN puts the magnetic metals Cr, Fe and Co too low in energy beside many of their compounds, so one that has been made can seem unstable, most of all where that element is among its competing phases.", "r²SCAN can give a metal moments that are too large, or that the real one lacks, and can choose the wrong order.", "r²SCAN's large moments on Cr made several metals' volumes over 5% too large in our tests."], "caution": "Some of these results are doubtful; see the notes after them.", "structure": {"cell": {"a": 8.475, "b": 3.817, "c": 5.984, "beta": 99.41}, "sites": [["Cr", "2a", 0, 0, 0], ["Cr", "4i", 0.2903, 0, 0.8449], ["Rh", "4i", 0.1398, 0, 0.4217], ["Rh", "4i", 0.4203, 0, 0.2747]], "relaxed_in": "r²SCAN", "starting_structure": "a calculated one from the Alexandria database"}, "values": {"curie_temperature_K": 712, "mean_field_temperature_K": 1150, "curie_weiss_temperature_K": -983, "model_keeps_the_order": true, "magnon_bandwidth_meV": 334, "spin_wave_stiffness_meV_Å2": 1590, "exchange_stiffness_pJ_per_m": 13, "mean_spins_with_what_they_induce_μB": {"Cr1": 2.59, "Cr2": 2.31}, "chief_couplings": [{"pair": "Cr1–Cr2", "distance_Å": 2.67, "neighbours": 4, "spins": "opposed", "J_meV": -74.8}, {"pair": "Cr1–Cr2", "distance_Å": 2.77, "neighbours": 2, "spins": "opposed", "J_meV": -67.2}, {"pair": "Cr1–Cr2", "distance_Å": 4.71, "neighbours": 4, "spins": "opposed", "J_meV": -5.7}, {"pair": "Cr1–Cr2", "distance_Å": 5.25, "neighbours": 2, "spins": "opposed", "J_meV": 28.7}, {"pair": "Cr2–Cr2", "distance_Å": 2.82, "neighbours": 2, "spins": "parallel", "J_meV": -21.6}, {"pair": "Cr2–Cr2", "distance_Å": 3.73, "neighbours": 1, "spins": "parallel", "J_meV": -11.4}, {"pair": "Cr2–Cr2", "distance_Å": 3.82, "neighbours": 2, "spins": "parallel", "J_meV": -5.8}, {"pair": "Cr2–Cr2", "distance_Å": 4.65, "neighbours": 4, "spins": "parallel", "J_meV": -4.9}, {"pair": "Cr2–Cr2", "distance_Å": 7.01, "neighbours": 2, "spins": "parallel", "J_meV": 10.6}, {"pair": "Cr2–Cr2", "distance_Å": 7.01, "neighbours": 2, "spins": "parallel", "J_meV": 6.8}, {"pair": "Cr2–Cr2", "distance_Å": 7.01, "neighbours": 6, "spins": "parallel", "J_meV": 1.3}, {"pair": "Cr1–Cr1", "distance_Å": 3.82, "neighbours": 2, "spins": "parallel", "J_meV": -9.9}]}, "ground_state": {"method": "r²SCAN", "program": "dft", "energy_above_hull_meV_per_atom": 88, "magnetic_order": "ferrimagnetic"}, "notes_on_the_results": {"notes": ["In this calculation it is a metal. The moments on Rh1 (0.14 μB) and Rh2 (0.18 μB) count as induced, and not as spins. Induced moments are by Hirshfeld's partitioning.", "All of one atom's couplings add up to: Cr1 +427, Cr2 +202 meV. In such a sum each counts as positive where it favours this order. The model fades them out between 12 and 24 Å, and each sum is of the faded ones, though the chief couplings are given whole. In the model, parallel spins lie 262 meV per spin above this order, with the structure held.", "In the model this order is stable against every small turn, so no spiral, canting or other order lies lower.", "Couplings that oppose this order cancel 38% of those that favour it. The Monte Carlo's figure is sensitive to errors in that share. In a ferrimagnet the Curie–Weiss temperature describes only the susceptibility far above the transition, and says little about the transition itself.", "The magnons are from linear spin-wave theory without anisotropy. Their stiffness is the geometric mean of three principal values that run from 550 to 3000 meV Å². The higher magnons would be broadened by the electrons' spin flips.", "The response is on a k-mesh of 980 points, with a smearing of 0.1 eV.", "A metal's distant couplings converge slowly. In our test on 142 metals of up to 16 atoms, by the force theorem, a k-mesh 1.5 times as fine, with the couplings faded out by 36 Å, changed the mean-field temperature by a median 1%. It changed those stiffnesses and magnon speeds that we would give as values by a median 3%, and one in ten by over 14%, and it reversed the order's stability against small turns in 9 of the metals."]}, "run_times": {"this_property": ["r²SCAN single point (7 atoms, 180 k-points, spin-polarised, light settings): 14 s on 4 vCPUs (Intel Xeon).", "r²SCAN single point with exchange couplings (7 atoms, 980 k-points, spin-polarised): 8.8 min on 8 vCPUs (Intel Xeon).", "UppASD, classical Heisenberg Monte Carlo temperature scan with the model's ground state and spin waves (3 spins and 2,702 couplings per cell, supercells of some thousands of spins): 5.4 min on 4 vCPUs (AMD EPYC).", "Together these used 93 vCPU-minutes."]}}